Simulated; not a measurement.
{"formula": "C3H9Br3P2", "space_group": "P2_1/c", "property": "effective masses", "method": {"name": "r²SCAN+rVV10 without spin–orbit coupling or phonons, as the bare bands' conductivity masses, averaged over each edge's carriers at 300 K", "program": "The DFT code and BoltzTraP2 26.3.1", "known_error": "We have no test on crystals of molecules, whose masses depend strongly on the functional, and whose real carriers often hop as small polarons."}, "notes": ["A carrier's mass is the harmonic mean over directions.", "The distance to the next band is the least at one k-point, among the states within 0.1 eV of the edge.", "Coordinates of k are in the reciprocal axes of the conventional cell.", "The remaining notes are on the crystal's structure and ground state.", "In a crystal of molecules, the gap in r²SCAN+rVV10 was typically 35 to 45% narrower than by G₀W₀ in our tests."], "caution": "Some of these results are doubtful; see the notes after them.", "values": {"electron_mass_mₑ": 2.4, "electron_masses_by_direction_mₑ": {"at 18° from c": 1.9, "at 18° from the normal to the bc plane": 2.4, "along b": 3.6}, "electron_density_of_states_mass_mₑ": 3.2, "effective_density_of_conduction_states_at_300_K_per_cm3": 1.5e+20, "conduction_bottom_at": "near k = (0.07, 0, 0.33)", "distance_to_the_next_conduction_band_eV": 0.0, "hole_mass_mₑ": 2.1, "hole_masses_by_direction_mₑ": {"along b": 0.94, "at 6° from c": 3.0, "at 6° from the normal to the bc plane": 23}, "hole_density_of_states_mass_mₑ": 4.1, "effective_density_of_valence_states_at_300_K_per_cm3": 2.1e+20, "valence_top_at": "near k = (0.24, 0, 0.12)", "distance_to_the_next_valence_band_eV": 0.06}, "structure": {"cell": {"a": 7.092, "b": 16.81, "c": 8.988, "beta": 120.83}, "sites": [["C", "4e", 0.1208, 0.0976, 0.4578], ["C", "4e", 0.2956, 0.0879, 0.8303], ["C", "4e", 0.3267, 0.233, 0.6778], ["H", "4e", 0.0331, 0.6153, 0.0508], ["H", "4e", 0.1344, 0.1098, 0.8], ["H", "4e", 0.1247, 0.0335, 0.441], ["H", "4e", 0.1373, 0.128, 0.358], ["H", "4e", 0.1699, 0.2456, 0.669], ["H", "4e", 0.2979, 0.0232, 0.8304], ["H", "4e", 0.3297, 0.2385, 0.0703], ["H", "4e", 0.4198, 0.1097, 0.9577], ["H", "4e", 0.4627, 0.2444, 0.2996], ["P", "4e", 0.3436, 0.1269, 0.6666], ["P", "4e", 0.3288, 0.5845, 0.7964], ["Br", "4e", 0.1512, 0.5945, 0.5009], ["Br", "4e", 0.2257, 0.7179, 0.8382], ["Br", "4e", 0.4904, 0.0621, 0.3084]], "relaxed_in": "r²SCAN+rVV10", "starting_structure": "a calculated one from the Materials Project"}, "ground_state": {"method": "r²SCAN+rVV10", "program": "dft", "energy_above_hull_meV_per_atom": 8, "magnetic_order": "none"}, "notes_on_the_results": {"notes": ["HSE06 puts the valence top at zone-boundary point k = (0.5, 0, 0), so the holes' masses may differ from these."]}, "run_times": {"this_property": ["r²SCAN+rVV10 single point with band energies, 7 runs (68 atoms, 12 k-points): from 17 s (bands at 2 k-points) to 2.7 min (bands at 320 k-points) on 16 vCPUs (Intel Xeon), summing to 8.3 min.", "BoltzTraP2, band interpolation and Boltzmann transport (68 atoms, 10 bands, 597 irreducible k-points): 9 s on 4 vCPUs (AMD EPYC).", "Together these used 2.2 vCPU-hours."]}}